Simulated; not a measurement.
{"formula": "Sr2LaIrO6", "space_group": "C2/m", "property": "altermagnetism and spin splitting", "method": {"name": "r²SCAN", "program": "dft", "known_error": "Its classing of a given order agreed with a second analysis for all 137 antiferromagnets in our tests, so it is as sure as the calculated order and structure."}, "notes": ["In the calculated order, spins are opposed in all of the Ir–Ir pairs at 5.84 Å and in none at 5.94 Å. The real crystal's pattern can be another.", "The values leave out spin–orbit coupling.", "The remaining notes are on the crystal's structure and ground state.", "The ground state's two gaps alone don't show whether spin–orbit coupling has inverted the bands.", "The magnetic orders were compared without spin–orbit coupling, which is strong on Ir, and can change which is lowest.", "r²SCAN can choose the wrong magnetic order, or give one to a crystal that really has none."], "caution": "The crystal's structure or ground state is in some doubt; see the notes after the results.", "values": {"is_altermagnet": false, "largest_spin_moment_within_a_sphere_μB": 0.83}, "structure": {"cell": {"a": 10.065, "b": 5.94, "c": 6.009, "beta": 124.29}, "sites": [["Sr", "4i", 0.2428, 0, 0.7204], ["La", "2a", 0, 0, 0], ["Ir", "2d", 0, 0.5, 0.5], ["O", "4i", 0.2826, 0, 0.1847], ["O", "8j", 0.0573, 0.265, 0.3303]], "relaxed_in": "r²SCAN", "starting_structure": "a guess, made by putting other elements into a structure that a learned potential had relaxed, and scaling its cell"}, "ground_state": {"method": "r²SCAN", "program": "dft", "energy_above_hull_meV_per_atom": 41, "magnetic_order": "antiferromagnetic"}, "notes_on_the_results": {"notes": ["It isn't an altermagnet, since a translation takes one spin's atoms to the other's, which makes the two spins' bands the same at every k-point. None of the orders that were searched is one.", "The remaining notes are on the crystal's structure and ground state.", "Another structure of this formula, one built by analogy with a form of Sr₂CeIrO₆, in space group P2_1/c, lies 7 meV per atom below the crystal.", "Without a U, the gap in r²SCAN of a compound with moments on an open d shell can be several times too narrow.", "By the formula's charges, its Ir has four 5d electrons, and in an octahedron spin–orbit coupling usually leaves such an ion with no moment (J = 0). So the real crystal may well have no moments on Ir, and no order of them. In our tests K₂OsBr₆ and Ba₂YIrO₆ kept their moments even with the coupling, though both are really non-magnetic (Warzanowski et al., doi:10.1103/PhysRevB.108.125120, 2023; and Hammerath et al., arXiv:1707.06027, 2017)."]}}